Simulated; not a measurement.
{"series": "Ions by the loss of SiH3 from silanes, in the gas", "what_changes": "the silicon skeleton", "about": "These values are gathered from the members' own records, and the series may have further members that aren't given here. A pair of members is compared in the methods that have both. The methods disagree on it if two put it in opposite orders, each by more than any stated margin, and it's otherwise too close to tell if one is within that margin. Signs are counted likewise. A percentage is null where the mean size is within the margin. Agreement between methods doesn't show that they're right.", "quantities": [{"quantity": "the threshold at 0 K of dissociative ionisation, in eV", "methods_and_checks": ["A threshold is the least energy that an electron has to bring for the parts at rest, with no barrier or resonance calculated, and a negative one means that the step gives out energy. Single points in PySCF, in a triple-zeta basis with diffuse functions (quadruple zeta for CCSD(T)), on ωB97X-D3(BJ) structures, with a shared spin–orbit shift and, unless the value is vertical, zero-point energy. A member may never have been made. Each ion has the lowest form that any start reached. Other isomers weren't searched for, and may lie lower. The check that follows covers only the members that are marked as within it. On 16 measured thresholds of dissociative ionisation (of halomethanes, three hydrides and three carbonyls), ωB97M-V is off by a mean of 0.25 eV (2.1%), which passes the limit of 3% that was set beforehand, as do its trends."], "members": [{"member": "e⁻ + Si2H6 → SiH3⁺ + SiH3 + 2 e⁻", "ωB97M-V": 11.26, "PBE0-D3(BJ)": 11.38, "r²SCAN-D4": 11.35, "B2GP-PLYP-D3(BJ)": 11.22, "CCSD(T)": 11.32}, {"member": "e⁻ + Si3H8 → Si2H5⁺ + SiH3 + 2 e⁻", "ωB97M-V": 10.73, "PBE0-D3(BJ)": 10.85, "r²SCAN-D4": 10.81, "B2GP-PLYP-D3(BJ)": 10.71, "CCSD(T)": 10.82}, {"member": "e⁻ + n-Si4H10 → SiH3SiH2SiH2⁺ + SiH3 + 2 e⁻", "ωB97M-V": 9.96, "PBE0-D3(BJ)": 9.97, "r²SCAN-D4": 9.89, "B2GP-PLYP-D3(BJ)": 9.98, "CCSD(T)": 10.07}, {"member": "e⁻ + i-Si4H10 → SiH(SiH3)2⁺ + SiH3 + 2 e⁻", "ωB97M-V": 10.44, "PBE0-D3(BJ)": 10.53, "r²SCAN-D4": 10.49, "B2GP-PLYP-D3(BJ)": 10.42, "CCSD(T)": 10.53}, {"member": "e⁻ + Si5H12 → Si(SiH3)3⁺ + SiH3 + 2 e⁻", "ωB97M-V": 10.29, "PBE0-D3(BJ)": 10.36, "r²SCAN-D4": 10.3, "B2GP-PLYP-D3(BJ)": 10.28, "CCSD(T)": 10.38}], "agreement": {"margin": 0.05, "all methods": {"on_each_member's_sign": {"agree": 5, "disagree": 0}, "on_each_pair's_order": {"agree": 10, "disagree": 0}}, "PBE0-D3(BJ) against ωB97M-V": {"on_each_member's_sign": {"agree": 5, "disagree": 0}, "on_each_pair's_order": {"agree": 10, "disagree": 0}, "mean_difference": 0.082, "mean_absolute_difference_as_percent_of_the_mean_size": 0.8, "mean_absolute_difference_in_changes_between_members_as_percent_of_their_mean_size": 8.9}, "r²SCAN-D4 against ωB97M-V": {"on_each_member's_sign": {"agree": 5, "disagree": 0}, "on_each_pair's_order": {"agree": 10, "disagree": 0}, "mean_difference": 0.032, "mean_absolute_difference_as_percent_of_the_mean_size": 0.6, "mean_absolute_difference_in_changes_between_members_as_percent_of_their_mean_size": 12.8}, "B2GP-PLYP-D3(BJ) against ωB97M-V": {"on_each_member's_sign": {"agree": 5, "disagree": 0}, "on_each_pair's_order": {"agree": 10, "disagree": 0}, "mean_difference": -0.014, "mean_absolute_difference_as_percent_of_the_mean_size": 0.2, "mean_absolute_difference_in_changes_between_members_as_percent_of_their_mean_size": 4.3}, "CCSD(T) against ωB97M-V": {"on_each_member's_sign": {"agree": 5, "disagree": 0}, "on_each_pair's_order": {"agree": 10, "disagree": 0}, "mean_difference": 0.088, "mean_absolute_difference_as_percent_of_the_mean_size": 0.8, "mean_absolute_difference_in_changes_between_members_as_percent_of_their_mean_size": 3.3}}}, {"quantity": "the threshold at 0 K of dissociative attachment, with the electron on what remains, in eV", "methods_and_checks": ["A threshold is the least energy that an electron has to bring for the parts at rest, with no barrier or resonance calculated, and a negative one means that the step gives out energy. Single points in PySCF, in a triple-zeta basis with diffuse functions (quadruple zeta for CCSD(T)), on ωB97X-D3(BJ) structures, with a shared spin–orbit shift and, unless the value is vertical, zero-point energy. A member may never have been made. Each ion has the lowest form that any start reached. Other isomers weren't searched for, and may lie lower. Thresholds of attachment aren't checked against measurements."], "members": [{"member": "e⁻ + Si2H6 → SiH3⁻ + SiH3", "ωB97M-V": 1.84, "PBE0-D3(BJ)": 1.84, "r²SCAN-D4": 1.74, "B2GP-PLYP-D3(BJ)": 1.96, "CCSD(T)": 1.85}, {"member": "e⁻ + Si3H8 → Si2H5⁻ + SiH3", "ωB97M-V": 1.35, "PBE0-D3(BJ)": 1.37, "r²SCAN-D4": 1.25, "B2GP-PLYP-D3(BJ)": 1.48, "CCSD(T)": 1.38}, {"member": "e⁻ + n-Si4H10 → SiH3SiH2SiH2⁻ + SiH3", "ωB97M-V": 1.14, "PBE0-D3(BJ)": 1.17, "r²SCAN-D4": 1.04, "B2GP-PLYP-D3(BJ)": 1.28, "CCSD(T)": 1.17}, {"member": "e⁻ + i-Si4H10 → SiH(SiH3)2⁻ + SiH3", "ωB97M-V": 0.95, "PBE0-D3(BJ)": 0.98, "r²SCAN-D4": 0.86, "B2GP-PLYP-D3(BJ)": 1.08, "CCSD(T)": 0.98}, {"member": "e⁻ + Si5H12 → Si(SiH3)3⁻ + SiH3", "ωB97M-V": 0.62, "PBE0-D3(BJ)": 0.66, "r²SCAN-D4": 0.53, "B2GP-PLYP-D3(BJ)": 0.74, "CCSD(T)": 0.67}], "agreement": {"margin": 0.05, "all methods": {"on_each_member's_sign": {"agree": 5, "disagree": 0}, "on_each_pair's_order": {"agree": 10, "disagree": 0}}, "PBE0-D3(BJ) against ωB97M-V": {"on_each_member's_sign": {"agree": 5, "disagree": 0}, "on_each_pair's_order": {"agree": 10, "disagree": 0}, "mean_difference": 0.024, "mean_absolute_difference_as_percent_of_the_mean_size": 2.0, "mean_absolute_difference_in_changes_between_members_as_percent_of_their_mean_size": 3.2}, "r²SCAN-D4 against ωB97M-V": {"on_each_member's_sign": {"agree": 5, "disagree": 0}, "on_each_pair's_order": {"agree": 10, "disagree": 0}, "mean_difference": -0.096, "mean_absolute_difference_as_percent_of_the_mean_size": 8.1, "mean_absolute_difference_in_changes_between_members_as_percent_of_their_mean_size": 1.1}, "B2GP-PLYP-D3(BJ) against ωB97M-V": {"on_each_member's_sign": {"agree": 5, "disagree": 0}, "on_each_pair's_order": {"agree": 10, "disagree": 0}, "mean_difference": 0.128, "mean_absolute_difference_as_percent_of_the_mean_size": 10.8, "mean_absolute_difference_in_changes_between_members_as_percent_of_their_mean_size": 1.8}, "CCSD(T) against ωB97M-V": {"on_each_member's_sign": {"agree": 5, "disagree": 0}, "on_each_pair's_order": {"agree": 10, "disagree": 0}, "mean_difference": 0.03, "mean_absolute_difference_as_percent_of_the_mean_size": 2.5, "mean_absolute_difference_in_changes_between_members_as_percent_of_their_mean_size": 2.8}}}, {"quantity": "the threshold at 0 K of dissociative attachment, with the electron on what is lost, in eV", "methods_and_checks": ["A threshold is the least energy that an electron has to bring for the parts at rest, with no barrier or resonance calculated, and a negative one means that the step gives out energy. Single points in PySCF, in a triple-zeta basis with diffuse functions (quadruple zeta for CCSD(T)), on ωB97X-D3(BJ) structures, with a shared spin–orbit shift and, unless the value is vertical, zero-point energy. A member may never have been made. Each ion has the lowest form that any start reached. Other isomers weren't searched for, and may lie lower. Thresholds of attachment aren't checked against measurements."], "members": [{"member": "e⁻ + Si3H8 → Si2H5 + SiH3⁻", "ωB97M-V": 1.78, "PBE0-D3(BJ)": 1.8, "r²SCAN-D4": 1.69, "B2GP-PLYP-D3(BJ)": 1.91, "CCSD(T)": 1.82}, {"member": "e⁻ + n-Si4H10 → SiH3SiH2SiH2 + SiH3⁻", "ωB97M-V": 1.76, "PBE0-D3(BJ)": 1.78, "r²SCAN-D4": 1.67, "B2GP-PLYP-D3(BJ)": 1.89, "CCSD(T)": 1.8}, {"member": "e⁻ + i-Si4H10 → SiH(SiH3)2 + SiH3⁻", "ωB97M-V": 1.74, "PBE0-D3(BJ)": 1.76, "r²SCAN-D4": 1.65, "B2GP-PLYP-D3(BJ)": 1.87, "CCSD(T)": 1.77}, {"member": "e⁻ + Si5H12 → Si(SiH3)3 + SiH3⁻", "ωB97M-V": 1.71, "PBE0-D3(BJ)": 1.74, "r²SCAN-D4": 1.63, "B2GP-PLYP-D3(BJ)": 1.86, "CCSD(T)": 1.75}], "agreement": {"margin": 0.05, "all methods": {"on_each_member's_sign": {"agree": 4, "disagree": 0}, "on_each_pair's_order": {"agree": 0, "disagree": 0, "too_close_to_tell": 6}}, "PBE0-D3(BJ) against ωB97M-V": {"on_each_member's_sign": {"agree": 4, "disagree": 0}, "on_each_pair's_order": {"agree": 1, "disagree": 0, "too_close_to_tell": 5}, "mean_difference": 0.0225, "mean_absolute_difference_as_percent_of_the_mean_size": 1.3, "mean_absolute_difference_in_changes_between_members_as_percent_of_their_mean_size": null}, "r²SCAN-D4 against ωB97M-V": {"on_each_member's_sign": {"agree": 4, "disagree": 0}, "on_each_pair's_order": {"agree": 1, "disagree": 0, "too_close_to_tell": 5}, "mean_difference": -0.0875, "mean_absolute_difference_as_percent_of_the_mean_size": 5.0, "mean_absolute_difference_in_changes_between_members_as_percent_of_their_mean_size": null}, "B2GP-PLYP-D3(BJ) against ωB97M-V": {"on_each_member's_sign": {"agree": 4, "disagree": 0}, "on_each_pair's_order": {"agree": 0, "disagree": 0, "too_close_to_tell": 6}, "mean_difference": 0.135, "mean_absolute_difference_as_percent_of_the_mean_size": 7.7, "mean_absolute_difference_in_changes_between_members_as_percent_of_their_mean_size": null}, "CCSD(T) against ωB97M-V": {"on_each_member's_sign": {"agree": 4, "disagree": 0}, "on_each_pair's_order": {"agree": 1, "disagree": 0, "too_close_to_tell": 5}, "mean_difference": 0.0375, "mean_absolute_difference_as_percent_of_the_mean_size": 2.1, "mean_absolute_difference_in_changes_between_members_as_percent_of_their_mean_size": null}}}]}